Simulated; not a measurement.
{"formula": "CaCu3Cr2Sb2O12", "space_group": "Pn-3", "property": "Bader charges", "method": {"name": "r²SCAN+U (U = 3 eV on Cu and 1 eV on Cr), with Bader's analysis of the density", "program": "our DFT code", "known_error": "In our tests on over 100 crystals, our DFT code's and VASP's mean charges of an element differed by 0.01 e in the median, and by about 0.3 e at most, in perchlorates, where our DFT code's match a calculation with all the electrons."}, "notes": ["A Bader charge is not an oxidation state: in a salt it's usually smaller, and in an alloy it also counts how the atoms share the space.", "Our own script averages the atoms' charges, and gives any maximum of the density on a bond between two like atoms of a non-metal or metalloid to those atoms.", "The values leave out spin–orbit coupling.", "The remaining notes are on the crystal's structure and ground state.", "In our tests on ten oxides and oxychlorides of divalent Cu, the gap in r²SCAN with a U missed measured ones by 0.4 eV on average, and was from 1.0 too narrow to 0.4 too wide.", "r²SCAN+U can choose the wrong magnetic order, or give one to a crystal that really has none."], "values": {"mean_charges_e": {"Ca": 1.61, "Cu": 1.21, "Cr": 1.93, "Sb": 3.08, "O": -1.27}, "mean_basin_volumes_Å3": {"Ca": 11.1, "Cu": 9.7, "Cr": 7.6, "Sb": 8.6, "O": 11.3}}, "structure": {"origin_choice": 2, "cell": {"a": 7.462}, "sites": [["Ca", "2a", 0.25, 0.25, 0.25], ["Cu", "6d", 0.25, 0.75, 0.75], ["Cr", "4b", 0, 0, 0], ["Sb", "4c", 0.5, 0.5, 0.5], ["O", "24h", 0.054, 0.5731, 0.7504]], "relaxed_in": "r²SCAN+U (U = 3 eV on Cu and 1 eV on Cr)", "starting_structure": "a calculated one from the Open Quantum Materials Database"}, "ground_state": {"method": "r²SCAN+U", "program": "our DFT code", "energy_above_hull_meV_per_atom": 0, "magnetic_order": "ferrimagnetic"}, "run_times": {"this_property": ["Our DFT code, r²SCAN+U single point with Bader charges (40 atoms, 5×5×5 k-mesh, spin-polarised): 47 s on 16 vCPUs (AMD EPYC)."]}}